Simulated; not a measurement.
{"series": "Substitutional W at the Frank partial of interstitial type in diamond-cubic elements", "what_changes": "the host", "about": "These values are gathered from the members' own records, and the series may have further members that aren't given here. A pair of members is compared in the methods that have both. The methods disagree on it if two put it in opposite orders, each by more than any stated margin, and it's otherwise too close to tell if one is within that margin. Signs are counted likewise. A percentage is null where the mean size is within the margin. Agreement between methods doesn't show that they're right.", "quantities": [{"quantity": "the binding energy at the best place found, with the Fermi level at mid-gap unless a note says otherwise, in eV (positive for attraction)", "methods_and_checks": ["Plane-wave PAW DFT, on periodic arrays of dislocations 1 to 4 nm apart. r²SCAN relaxed the structures, and the other methods are single points. This kind of calculation missed its small check against measurements. In Si, r²SCAN binds neutral O 44% and neutral B 90% more strongly than measured, and neutral Au 53% more weakly, though measurements average over sites. A weaker check of sites, mostly against images of nitride alloys, passed with 9 of 10: in eight cases in GaN, AlN and diamond (four from one experiment) r²SCAN puts the solute on the observed side of the core, as its size alone would, and in GaN it picks the dislocation that gathers more Al, but not the one that gathers more Mg. Binding energies in other hosts, and the charge levels, are unchecked."], "members": [{"member": "diamond", "r²SCAN": 8.08, "HSE06": 8.11, "dielectric-dependent r²SCAN hybrid": 8.03}, {"member": "Si", "r²SCAN": 1.53, "HSE06": 1.61, "dielectric-dependent r²SCAN hybrid": 1.47}], "agreement": {"margin": 0.03, "all methods": {"on_each_member's_sign": {"agree": 2, "disagree": 0}, "on_each_pair's_order": {"agree": 1, "disagree": 0}}, "HSE06 against r²SCAN": {"on_each_member's_sign": {"agree": 2, "disagree": 0}, "on_each_pair's_order": {"agree": 1, "disagree": 0}, "mean_difference": 0.055, "mean_absolute_difference_as_percent_of_the_mean_size": 1.1, "mean_absolute_difference_in_changes_between_members_as_percent_of_their_mean_size": 0.8}, "dielectric-dependent r²SCAN hybrid against r²SCAN": {"on_each_member's_sign": {"agree": 2, "disagree": 0}, "on_each_pair's_order": {"agree": 1, "disagree": 0}, "mean_difference": -0.055, "mean_absolute_difference_as_percent_of_the_mean_size": 1.1, "mean_absolute_difference_in_changes_between_members_as_percent_of_their_mean_size": 0.2}}}]}